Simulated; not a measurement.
{"material": "amorphous La₂O₃", "defect": "interstitial H", "method": "These results are calculated by density functional theory, in the hybrid HSE06 unless a key names another functional. The film is modelled by 6 periodic cells, with no surface, which were chosen from 9 for a low energy and a wide gap. First the learned potential PET-MAD-S 1.6 quenched them from the melt at about 400 K/ps, with springs to keep hot anions from pairing. r²SCAN then aged each by keeping whichever of over 100 local disturbances lowered it, and r²SCAN+rVV10 relaxed it to zero stress. Plain r²SCAN then relaxed its atoms once more. Each site is a random hollow of a cell. The film only relaxes about the defect, and isn't melted or annealed with it, so an impurity that was there during growth may be bonded otherwise. The search can move the defect by a bond or more, and to another place at each charge. Our plane-wave PAW DFT code relaxed each charge at fixed volume and spin, first in r²SCAN (500 eV) from distorted starts and from the neighbouring charges' structures, and then in HSE06 (450 eV) from the best of those, at Γ. Spin–orbit coupling and zero-point motion are left out. Charged cells have Kumagai and Oba's correction, and vertical levels that of Gake et al., both in our own code, with the film's dielectric constants from perturbation theory in r²SCAN, at Γ in one to three of its cells.", "known_error": "In our tests, mostly on vacancies, H and main-group guests in oxides and nitrides, a site's thermodynamic level in HSE06 moved by 0.05 eV in VASP at the same structures (root mean square), by 0.2 in a cell four times as large, and by 0.2 with 60% more starts, which moved a mean of six sites by 0.1. Most hardly moved, and a few by 1 eV or more. Those starts moved HSE06's vertical levels by 0.4 eV, and formation energies in both HSE06 and r²SCAN by 0.2, apart from two sites in Si₃N₄. Where we compared them, HSE06's gaps of such cells lay from about 1.5 eV under measured ones (SiO₂ and AlN) to about 1 over (Nb₂O₅), so whether a level near an edge is in a real film's gap isn't settled.", "check_against_measurements": "In HSE06, eleven vertical levels in amorphous oxides were 0.9 eV from measured absorption, photoemission and detrapping energies (root mean square), which misses our bar of 0.6, though an absorption also has the attraction that these leave out. The error in a change was 1.2 eV, against 2.1 for predicting none. HSE06's thermodynamic levels in two silicate glasses failed against redox potentials in melts: under 80% of pairs were in order, and changes were worse than predicting none. A melt compensates each charge and these cells don't, and the errors follow the defect's charge, by about 1 eV for each unit.", "definitions": "A level is the Fermi level at which two relaxed charges are equal in energy, whatever barrier lies between them. A vertical level keeps the atoms of its first charge, and has no attraction between electron and hole. Each method's edges are its own highest filled and lowest empty levels of the same cell with nothing added. They can be tail states, and they and the film's own traps can lie on the miscoordinated atoms that a fast quench leaves. U is the level at which a charge gains an electron less that at which it loses one. It is given only at sites where every carrier is on or beside the defect, so its mean needn't be the difference of the mean levels. A carrier counts as spread if under about half of it lies in a sphere of 15 atoms' volume. So small a cell can't hold a shallow, hydrogen-like state. A state with no unpaired electron is spin-restricted. Each method has its own state of each charge, which is the lowest that it found, except that one with a spread carrier has to be 0.7 eV lower to count, and one with a carrier trapped elsewhere 0.5 eV. Charges that weren't tried can be lower, as the film itself can trap further carriers. A bond is any contact within 0.45 Å of the covalent radii's sum that no third atom bridges at over 80°. Formation energies have the Fermi level at the method's own valence edge, and exchange atoms with H₂ molecules. They leave out what the glass itself gained, where undoing the defect shows a gain. An atom's spin or share is that in its Voronoi cell.", "charges_tried": ["+1", "0", "−1"], "site": "7 of 12", "place_angstrom": [2.0, 0.82, 7.2], "the_host_cells_atoms_by_number_of_bonds_in_r2scan": {"La": {"5": 2, "6": 22, "7": 17, "8": 1}, "O": {"3": 2, "4": 44, "5": 15, "6": 2}}, "structure_before_relaxing_made_from_the_r2scan_host": {"lattice_angstrom": [[12.027, 0.23, 0.23], [0.225, 12.414, -0.317], [0.245, -0.328, 12.133]], "positions_angstrom": {"La1": [8.21, 11.82, 6.51], "La2": [6.06, 0.1, 10.28], "La3": [2.31, 11.12, 9.7], "La4": [4.23, 10.18, 3.52], "La5": [5.82, 3.58, 11.82], "La6": [10.24, 11.91, 10.28], "La7": [8.06, 4.83, 2.61], "La8": [2.68, 5.59, 10.48], "La9": [1.64, 2.22, 10.28], "La10": [10.46, 7.85, 5.32], "La11": [8.44, 8.94, 8.68], "La12": [3.69, 0.41, 1.14], "La13": [8.68, 6.9, 11.78], "La14": [6.08, 7.59, 5.55], "La15": [1.89, 1.33, 4.78], "La16": [4.69, 2.47, 7.89], "La17": [1.86, 6.72, 3.96], "La18": [10.92, 2.04, 8.06], "La19": [7.89, 3.05, 5.91], "La20": [10.48, 9.98, 0.78], "La21": [12.02, 8.44, 9.94], "La22": [5.65, 0.74, 4.33], "La23": [10.21, 0.74, 4.25], "La24": [6.44, 10.21, 0.36], "La25": [6.69, 5.4, 8.74], "La26": [4.8, 11.11, 6.89], "La27": [12.77, 10.44, 3.64], "La28": [10.15, 3.08, 11.61], "La29": [5.02, 7.0, 1.94], "La30": [11.16, 4.2, 4.68], "La31": [8.05, 9.98, 3.64], "La32": [2.45, 8.18, 7.1], "La33": [12.13, 0.87, 1.32], "La34": [2.09, 3.74, 1.67], "La35": [11.43, 6.48, 1.63], "La36": [10.75, 5.68, 8.29], "La37": [7.64, 1.15, 1.41], "La38": [1.79, 4.49, 6.97], "La39": [4.96, 8.41, 9.93], "La40": [-0.36, 10.62, 6.63], "La41": [4.68, 4.27, 4.52], "La42": [2.13, 8.89, 0.52], "O43": [6.67, 15.31, 3.55], "O44": [10.18, 0.83, 12.66], "O45": [6.18, 3.08, 9.66], "O46": [8.02, 11.68, 11.45], "O47": [12.71, 5.19, 3.24], "O48": [3.74, 9.72, 8.36], "O49": [10.08, 10.51, 5.04], "O50": [8.19, 8.41, 5.53], "O51": [3.61, -0.27, 5.23], "O52": [4.93, 5.98, 10.16], "O53": [11.24, 11.61, 2.31], "O54": [4.13, 9.05, 5.65], "O55": [0.99, 9.72, 8.24], "O56": [7.79, 3.27, 0.75], "O57": [0.81, 8.76, 5.38], "O58": [8.37, 9.17, 1.33], "O59": [9.26, 3.05, 3.93], "O60": [9.66, 4.15, 6.99], "O61": [2.84, 3.67, 8.86], "O62": [6.36, 1.2, 6.61], "O63": [0.34, 0.31, 9.21], "O64": [3.15, 6.08, 5.79], "O65": [12.26, -0.14, 5.5], "O66": [0.18, 1.83, 3.12], "O67": [6.65, 5.93, 0.74], "O68": [6.82, 10.91, 8.23], "O69": [5.76, 1.3, 12.34], "O70": [12.46, 2.97, 6.36], "O71": [11.65, 3.73, 9.54], "O72": [9.92, 6.11, 3.69], "O73": [10.47, 8.05, 7.76], "O74": [12.19, 3.25, 0.33], "O75": [6.25, 5.93, 3.83], "O76": [5.4, -0.7, 2.39], "O77": [9.75, 11.13, 8.1], "O78": [3.37, 2.08, 2.91], "O79": [2.57, 8.07, 10.4], "O80": [2.37, 11.26, 1.96], "O81": [3.37, 2.91, 5.96], "O82": [1.17, 6.3, 8.57], "O83": [11.95, 6.03, 6.03], "O84": [6.0, 8.74, 3.21], "O85": [3.52, 5.35, 2.78], "O86": [7.18, 8.46, 10.69], "O87": [1.92, 6.2, 12.65], "O88": [3.96, 0.41, 8.9], "O89": [8.23, 12.45, 3.33], "O90": [9.57, 5.42, 0.74], "O91": [2.79, 8.46, 2.81], "O92": [9.47, 1.61, 9.86], "O93": [2.41, 12.83, 11.41], "O94": [6.44, 10.93, 5.06], "O95": [6.06, 4.38, 6.74], "O96": [6.32, 7.57, 7.95], "O97": [8.83, 6.16, 9.56], "O98": [11.71, 8.67, 2.54], "O99": [3.4, 3.55, 11.76], "O100": [4.47, 8.76, 0.38], "O101": [9.95, 9.49, 10.46], "O102": [0.57, 10.22, 11.31], "O103": [11.13, 7.52, 11.95], "O104": [4.73, -1.43, 11.38], "O105": [9.4, 1.2, 6.42], "H106": [2.0, 0.82, 7.2]}}, "gap_in_hse06_ev": 4.92, "gap_in_r2scan_ev": 3.86, "levels": [{"charges": "+1/0", "above_valence_edge_in_hse06_ev": 4.38, "below_conduction_edge_in_hse06_ev": 0.54, "above_valence_edge_in_r2scan_ev": 3.54}, {"charges": "0/−1", "above_valence_edge_in_hse06_ev": 2.15, "below_conduction_edge_in_hse06_ev": 2.77, "above_valence_edge_in_r2scan_ev": 1.37}, {"charges": "+1/−1", "above_valence_edge_in_hse06_ev": 3.26, "below_conduction_edge_in_hse06_ev": 1.66, "above_valence_edge_in_r2scan_ev": 2.45}], "vertical_levels": [{"from_charge": "0", "to_charge": "+1", "above_valence_edge_in_hse06_ev": 3.25, "below_conduction_edge_in_hse06_ev": 1.67}, {"from_charge": "−1", "to_charge": "0", "above_valence_edge_in_hse06_ev": 0.1, "below_conduction_edge_in_hse06_ev": 4.83}], "u_by_charge_in_hse06_ev": {"0": -2.23}, "states_in_hse06": [{"charge": "+1", "unpaired_electrons": 0, "carriers": "on or beside the defect", "lowest_of_the_charges_tried_at_fermi_levels": "below 3.26 eV", "formation_energy_in_hse06_ev": -3.09, "formation_energy_in_r2scan_ev": -2.24, "correction_included_in_hse06_ev": 0.06, "bonds_of_the_added_H": "O at 0.96 Å", "other_minima": [{"uncorrected_energy_over_this_in_hse06_ev": 0.15, "unpaired_electrons": 0}], "unpaired_electrons_tried_in_either_method": [0], "starts": {"HSE06": 3, "r²SCAN": 20}, "largest_force_ev_per_angstrom": 0.004, "relaxed_positions_of_atoms_that_moved_over_0.15_angstrom": {"La2": [5.9, 0.05, 10.31], "La3": [2.38, 10.97, 9.79], "La6": [10.04, 11.8, 10.38], "O63": [0.81, 0.4, 8.69], "O79": [2.5, 8.23, 10.46], "O91": [2.91, 8.36, 2.85], "O92": [9.75, 1.53, 9.88], "O98": [11.87, 8.69, 2.41], "O101": [9.84, 9.38, 10.47], "O102": [0.27, 10.5, 11.14], "H106": [1.55, 0.47, 8.08]}}, {"charge": "0", "unpaired_electrons": 1, "carriers": "on or beside the defect", "formation_energy_in_hse06_ev": 1.29, "formation_energy_in_r2scan_ev": 1.31, "bonds_of_the_added_H": "O at 0.99, La at 2.73, La at 2.83 Å", "atoms_with_most_spin": [{"atom": "H106", "spin": 0.34}], "other_minima": [{"uncorrected_energy_over_this_in_hse06_ev": 0.24, "unpaired_electrons": 1}], "unpaired_electrons_tried_in_either_method": [1], "starts": {"HSE06": 2, "r²SCAN": 22}, "largest_force_ev_per_angstrom": 0.035, "relaxed_positions_of_atoms_that_moved_over_0.15_angstrom": {"La3": [2.49, 10.93, 9.8], "La18": [10.83, 2.14, 7.96], "La39": [5.06, 8.28, 9.93], "O48": [3.87, 9.65, 8.38], "O49": [10.18, 10.42, 4.95], "O65": [12.18, -0.12, 5.35], "O73": [10.34, 7.92, 7.89], "O96": [6.47, 7.48, 7.99], "O97": [8.85, 5.65, 9.84], "O98": [11.87, 8.76, 2.25], "O101": [10.05, 9.63, 10.4], "O102": [0.75, 10.01, 11.33], "O103": [10.96, 7.47, 11.88], "H106": [0.96, 0.16, 8.37]}}, {"charge": "−1", "unpaired_electrons": 0, "lowest_of_the_charges_tried_at_fermi_levels": "above 3.26 eV", "formation_energy_in_hse06_ev": 3.44, "formation_energy_in_r2scan_ev": 2.67, "correction_included_in_hse06_ev": 0.06, "bonds_of_the_added_H": "La at 2.43, La at 2.47, La at 2.62, La at 2.77 Å", "other_minima": [{"uncorrected_energy_over_this_in_hse06_ev": 2.26, "unpaired_electrons": 0}], "unpaired_electrons_tried_in_either_method": [0], "starts": {"HSE06": 2, "r²SCAN": 18}, "largest_force_ev_per_angstrom": 0.017, "relaxed_positions_of_atoms_that_moved_over_0.15_angstrom": {"La10": [10.46, 7.9, 5.55], "La11": [8.45, 9.09, 8.75], "La13": [8.63, 6.78, 11.88], "La14": [6.2, 7.75, 5.62], "La32": [2.51, 8.37, 7.03], "La36": [10.68, 5.55, 8.45], "La40": [-0.15, 10.79, 6.64], "La41": [4.71, 4.41, 4.67], "O48": [3.86, 9.65, 8.42], "O49": [10.23, 10.52, 4.92], "O50": [8.23, 8.68, 5.68], "O51": [3.69, -0.16, 5.1], "O55": [0.9, 9.55, 8.29], "O63": [0.22, 0.16, 9.06], "O65": [12.23, -0.02, 5.39], "O67": [6.62, 5.87, 0.89], "O72": [9.95, 6.3, 3.83], "O73": [10.24, 7.81, 7.97], "O75": [6.3, 6.03, 3.99], "O78": [3.16, 2.05, 2.73], "O79": [2.67, 7.93, 10.4], "O82": [1.03, 6.13, 8.74], "O90": [9.57, 5.37, 0.93], "O96": [6.47, 7.49, 8.0], "O97": [8.85, 5.46, 9.98], "O98": [11.92, 8.81, 2.21], "O101": [10.06, 9.62, 10.42], "O102": [0.75, 9.99, 11.31], "O103": [10.92, 7.45, 11.93], "H106": [2.09, -1.44, 7.12]}}]}